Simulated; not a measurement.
{"formula": "Sc2PtSi2", "space_group": "C2/m", "property": "band gap", "method": {"name": "HSE06, without phonons or spin–orbit coupling", "program": "dft", "known_error": "In our tests HSE06 closed several narrow gaps, of up to 0.3 eV, and an optical one of 0.75 eV. A zero can also be false where the real crystal has a lower symmetry."}, "caution": "The crystal's structure or ground state is in some doubt; see the notes after the results.", "values": {"band_gap_eV": 0.0, "sizes_of_the_largest_moments_within_atomic_spheres_μB": {"Sc": 0.22}}, "structure": {"cell": {"a": 9.89, "b": 4.103, "c": 9.599, "beta": 117.15}, "sites": [["Sc", "4i", 0.0018, 0, 0.3216], ["Sc", "4i", 0.1846, 0, 0.104], ["Pt", "4i", 0.2755, 0, 0.6556], ["Si", "4i", 0.3636, 0, 0.4403], ["Si", "4i", 0.4764, 0, 0.1132]], "relaxed_in": "r²SCAN", "starting_structure": "a calculated one, made by putting other elements into a structure from the Materials Project or the Crystallography Open Database and relaxing it with the learned potential PET-OMat"}, "ground_state": {"method": "r²SCAN", "program": "dft", "energy_above_hull_meV_per_atom": 33, "band_gap_eV": 0.0, "band_gap_with_spin_orbit_eV": 0.0, "magnetic_order": "ferromagnetic"}, "notes_on_the_results": {"notes": ["Neither spin has a gap at the Fermi level in HSE06.", "The remaining notes are on the crystal's structure and ground state.", "Another structure of this formula, one from OQMD in space group P4/mbm, lies 31 meV per atom below the crystal.", "DFT often gives a metal weak moments that the real one lacks, so this one's may not be real."]}, "run_times": {"this_property": ["HSE06 single point with band energies (10 atoms, 100 k-points, bands at 9 k-points, spin-polarised): 73 s on 16 vCPUs (Intel Xeon)."]}}